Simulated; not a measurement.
{"formula": "SrMg2Ag2", "space_group": "I4/mmm", "property": "optical response and colour of a metal", "method": {"name": "r²SCAN", "program": "dft", "known_error": "In our tests on 21 metals, its reflectance near 633 nm missed the measured one by 4 percentage points in the median, but by 19 to 28 in copper, TiN and AuAl₂, and in an earlier test by 38 in VN."}, "notes": ["The spectrum is that of independent particles, without local fields or spin–orbit coupling. The free electrons' damping isn't calculated, but taken as 0.1 eV. The transitions between bands are smeared by 0.1 eV, and their lifetimes, which would smooth peaks and dips, are left out.", "A reflectance is a flat surface's at normal incidence, and the colour is that of its mirror reflection in daylight. They and ε are means over polarisations. The film is free-standing and has that mean ε, and the sunlight is AM1.5G. The sphere is far smaller than the wavelength, and a value for a range is a mean over photon energy.", "r²SCAN puts the filled d bands of Ag too high, so any transitions from them begin too low, in a true metal by some tenths of an eV.", "The lowest plasmon is taken as the first energy at which ε₁ rises through zero with an ε₂ under 2, or under 5 if that zero is sharp. The strongest peak of energy loss can lie far higher."], "structure": {"cell": {"a": 4.443, "c": 12.605}, "sites": [["Sr", "2a", 0, 0, 0], ["Mg", "4d", 0, 0.5, 0.25], ["Ag", "4e", 0, 0, 0.389]], "relaxed_in": "r²SCAN", "starting_structure": "a calculated one from the Open Quantum Materials Database"}, "values": {"unscreened_plasma_energy_of_free_electrons_eV": 5.79, "least_unscreened_plasma_energy_over_polarisations_eV": 5.37, "polarisation_of_plasmon_and_onset": "across c", "lowest_plasmon_eV": 7.76, "interband_onset_eV": null, "reflectance_percent": {"450 nm": 74, "550 nm": 83, "633 nm": 83, "650 nm": 84}, "permittivity_at_633_nm": {"ε1": -17, "ε2": 7.4}, "interband_ε2": {"0.5 eV": 52, "0.75 eV": 55, "1 eV": 38, "1.25 eV": 29, "1.5 eV": 17, "2 eV": 6.7, "3 eV": 3.5, "5 eV": 2.6}, "plasmonic_quality_−ε1/ε2_at_633_nm": 2.3, "colour_CIELAB": {"L*": 93, "a*": -1, "b*": 5, "C*": 6}, "sunlight_absorbed_by_an_opaque_piece_percent": 19, "daylight_through_a_10_nm_film_percent": 43, "width_of_hyperbolic_range_eV": 0.0, "absorption_of_a_small_sphere_in_water_um2_per_um3": {"400 to 700 nm": 27, "700 to 1350 nm": 2.6}, "mean_interband_ε2_from_800_to_2500_nm": 39}, "ground_state": {"method": "r²SCAN", "program": "dft", "energy_above_hull_meV_per_atom": 8, "magnetic_order": "none"}, "notes_on_the_results": {"notes": ["The free electrons' plasma energy is 5.79 eV (6.0 across c and 5.4 along c). The plasmon is given for light polarised across c, where the crystal conducts best. With the transitions between bands, the lowest plasmon lies at 7.76 eV, where that polarisation's ε₁ rises through zero and ε₂, with the free electrons' part, is 1.3. By axis, the lowest plasmons are: 7.76 eV across c and none under 8 eV along c.", "Up to 8 eV, the mean ε₂ of the transitions between bands has a local peak of 2.8 at 5.1 eV. For light polarised across c, the ε₂ of the transitions between bands is already over 1 at 0.3 eV, the lowest energy that is looked at, so no onset is given. A clear window, in which it stays under 1 just above the plasmon, is looked for only where the plasmon lies under 5 eV.", "At 633 nm, depending on the polarisation, it reflects 82% across c and 87% along c, a contrast of 5 points.", "Between 0.5 and 5 eV, a small sphere of it in water absorbs with its most prominent peak at 3.67 eV, where its cross-section for each volume is 195 μm² per μm³ and ε is −3.1 + 1.8i for the polarisation that absorbs most. The sphere's plasmon needs ε₁ near −3.5 and a small ε₂."]}, "run_times": {"this_property": ["r²SCAN single point with independent-particle optics (5 atoms, 512 k-points, 78 bands, k·p interpolation between the k-points): 40 s on 4 vCPUs (AMD EPYC)."]}}